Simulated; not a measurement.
{"material": "amorphous Zr₅₃Ba₄₇ oxynitride with 30% N", "family": "amorphous high-κ oxides", "design": {"base": "Zr", "second": "Ba", "second_percent": 47, "third": null, "third_percent": 0, "fourth": null, "fourth_percent": 0, "nitrogen": 30}, "nominal_atomic_percent": {"Ba": 20.17, "N": 17.13, "O": 39.96, "Zr": 22.74}, "method": "One cell of this glass, which learned potentials quenched from the melt and DFT then relaxed. One cell's values scatter about the glass's. Springs kept the hot anions from pairing. So fast a quench leaves more disorder than a real glass has, and the composition may really crystallise or unmix. VASP then calculated the cells in r²SCAN+rVV10 at one k-point, without spin. A cell counts as relaxed if no force is over 0.15 eV/Å. A learned potential proposes how the ions follow a strain or a field, and directions in which it slides are pinned. That can leave one cell's modulus a fifth too high. The moduli are Voigt's averages, an upper bound. Neighbours are counted within 1.32 times the cation's usual distance to its three nearest anions, and their means are over the cations. The mean bond length averages each kind of bond's median. The formation energy is from the elements' crystals and molecules, whose runs had their own cutoff and k-meshes, with no correction. The electrons' responses are plain r²SCAN's. The spectrum is of independent electrons on a finer mesh, with the empty bands raised by HSE06's shift. Tauc's line is fitted where α is 30,000 to 200,000 per cm, and no gap is given where it ends well below the cells' lowest transitions. The index is at 633 nm, from ε∞ in a finite field, with that spectrum's dispersion.", "check_against_measurements": {"summary": "Against measurements on dense films and bulk glasses of oxides and oxynitrides, this method's mean error, and its root-mean-square error in a change, were: density 1% low and 5% (45 cases); Young's modulus 18% low and 21% (29 cases); index 1% high and 3% (34 cases); dielectric constant κ 3% low and 37% (76 cases); Tauc gap 13% low and 23% (31 cases, and 1 with no value). Over amorphous materials of all sorts, they were 1% high and 2% for 50 bond lengths, and 1% high and 13% for 53 coordination numbers. No formation energy or thermal conductivity was compared.", "properties": {"density": {"bar": "met", "least_change_taken_as_resolved": "12%"}, "Young's modulus": {"bar": "missed, with an error in a change of 21% (23% among films), against a bar of 11% and 64% for predicting no change", "least_change_taken_as_resolved": "26%"}, "refractive index": {"bar": "missed, with an error in a change of 4.1% among films, against a bar of 3.5% and 19% for predicting no change", "least_change_taken_as_resolved": "7%"}, "dielectric constant κ": {"bar": "missed, with an error in a change of 37% (45% among films), against a bar of 15% and 90% for predicting no change", "least_change_taken_as_resolved": "57%"}, "Tauc gap": {"bar": "missed, with an error in a change of 23%, against a bar of 9% and 39% for predicting no change", "least_change_taken_as_resolved": "26%"}, "mean bond length": {"bar": "missed, with an error in a change of 2.7% among films, against a bar of 2% and 22% for predicting no change", "least_change_taken_as_resolved": "4%"}, "mean coordination number": {"bar": "missed, with an error in a change of 13% (15% among films), against a bar of 10% and 69% for predicting no change", "least_change_taken_as_resolved": "17%"}}}, "known_limit": "In the comparison with measurements, five of nine films with much La or Zr had a calculated κ of 1.6 to 1.8 times the measured one, though two of LaLuO₃ had a third too little. So a rise in κ that comes from adding either may not be real.", "atoms_in_the_cell": {"Ba": 20, "N": 16, "O": 40, "Zr": 22}, "density_g_per_cm3": 5.19, "youngs_modulus_gpa": 65.71, "mean_coordination": 5.786, "mean_bond_length_angstrom": 2.455, "formation_energy_ev_per_atom": -2.798, "static_dielectric_constant": 16.439, "refractive_index": 2.117, "tauc_gap_ev": 3.483, "bulk_modulus_gpa": 63.774, "shear_modulus_gpa": 24.735, "electronic_dielectric_constant": 4.245, "hse06_gap_between_levels_at_gamma_ev": 3.423, "failures": [], "structure_from_the_learned_potential": {"cubic_cell_side_angstrom": 12.204, "positions_angstrom": {"Ba": [[2.972, 11.056, 1.303], [5.243, 6.029, 8.863], [4.323, 8.074, 5.09], [11.533, 11.13, 10.579], [0.522, 9.34, 5.048], [0.353, 5.576, 6.647], [8.607, 11.937, 8.306], [1.871, 7.867, 9.389], [11.469, 12.141, 2.763], [5.7, 0.426, 6.177], [3.51, 3.474, 6.586], [9.535, 9.415, 1.289], [6.777, 7.245, 2.007], [3.044, 0.62, 9.236], [0.547, 2.898, 0.608], [9.967, 4.223, 2.502], [11.374, 2.558, 9.58], [6.68, 12.015, 2.555], [8.997, 2.245, 5.224], [6.143, 10.195, 11.402]], "N": [[6.827, 4.945, 0.465], [2.997, 3.745, 4.09], [0.519, 11.982, 5.173], [4.361, 6.139, 1.991], [11.514, 8.078, 11.347], [9.661, 8.995, 5.64], [9.266, 7.206, 7.765], [6.607, 8.357, 9.332], [4.371, 3.39, 10.78], [10.713, 6.162, 4.514], [6.266, 9.791, 6.104], [3.656, 6.098, 11.314], [7.421, 2.354, 11.679], [1.788, 1.351, 2.964], [5.245, 2.477, 1.361], [1.654, 7.068, 1.575]], "O": [[7.351, 6.881, 4.596], [4.46, 0.087, 11.667], [0.527, 5.133, 10.998], [2.528, 5.151, 8.537], [2.88, 3.886, 1.304], [1.618, 6.669, 4.329], [8.395, 4.941, 6.292], [6.258, 2.969, 5.885], [0.39, 10.668, 0.83], [7.455, 4.517, 9.254], [4.427, 0.745, 3.775], [10.896, 6.253, 1.338], [10.825, 4.523, 8.216], [5.049, 5.668, 6.135], [1.633, 2.607, 10.415], [11.743, 8.666, 2.641], [7.323, 4.235, 3.424], [0.517, 4.549, 2.871], [3.221, 0.681, 6.53], [3.892, 8.475, 7.75], [9.95, 3.963, 11.909], [0.098, 8.194, 7.468], [2.275, 8.99, 11.768], [4.775, 9.047, 1.067], [10.28, 1.439, 7.209], [0.873, 2.962, 6.108], [10.994, 1.038, 0.482], [0.641, 0.349, 8.76], [2.825, 10.343, 4.235], [9.614, 0.655, 10.299], [5.538, 11.395, 8.73], [11.123, 2.336, 3.719], [8.036, 11.994, 4.954], [9.276, 6.064, 10.374], [8.214, 11.533, 0.457], [8.049, 8.36, 11.895], [10.948, 10.945, 7.472], [9.511, 9.651, 9.337], [8.435, 1.786, 2.074], [7.648, 9.675, 3.045]], "Zr": [[9.052, 1.062, 12.198], [10.467, 8.939, 7.564], [3.593, 2.356, 2.786], [11.953, 0.379, 6.967], [8.48, 8.032, 9.972], [11.059, 6.101, 11.548], [4.605, 4.724, 0.373], [6.606, 4.826, 5.286], [5.57, 9.529, 7.998], [9.135, 6.937, 5.511], [2.445, 4.429, 10.358], [7.055, 3.222, 1.69], [0.799, 2.877, 4.157], [7.954, 9.977, 4.987], [12.072, 6.693, 3.067], [8.058, 4.304, 11.176], [5.382, 1.866, 11.597], [3.435, 7.551, 0.604], [0.539, 8.649, 0.665], [2.593, 5.434, 2.839], [9.07, 5.276, 8.227], [2.511, 0.019, 4.745]]}}, "structure_relaxed_by_dft": {"cubic_cell_side_angstrom": 12.158, "positions_angstrom": {"Ba": [[2.948, 10.999, 1.297], [5.206, 5.988, 8.829], [4.271, 8.034, 5.043], [11.512, 11.11, 10.505], [0.517, 9.354, 5.093], [0.356, 5.535, 6.61], [8.618, 11.91, 8.205], [1.829, 7.769, 9.376], [11.406, 12.065, 2.712], [5.671, 0.434, 6.175], [3.504, 3.446, 6.597], [9.519, 9.348, 1.27], [6.759, 7.233, 1.987], [3.038, 0.622, 9.232], [0.475, 2.931, 0.652], [9.9, 4.298, 2.548], [11.343, 2.545, 9.57], [6.61, 11.925, 2.5], [8.949, 2.221, 5.162], [6.15, 10.15, 11.342]], "N": [[6.828, 4.932, 0.491], [2.899, 3.685, 4.122], [0.527, 11.998, 5.087], [4.35, 6.103, 2.005], [11.493, 8.051, 11.23], [9.614, 8.999, 5.641], [9.246, 7.203, 7.758], [6.578, 8.317, 9.272], [4.368, 3.376, 10.704], [10.66, 6.184, 4.527], [6.207, 9.762, 6.054], [3.657, 6.069, 11.279], [7.403, 2.332, 11.654], [1.771, 1.33, 2.899], [5.209, 2.49, 1.32], [1.658, 7.031, 1.581]], "O": [[7.304, 6.855, 4.587], [4.441, 0.059, 11.659], [0.532, 5.122, 10.975], [2.497, 5.09, 8.513], [2.846, 3.887, 1.313], [1.62, 6.682, 4.345], [8.363, 4.932, 6.283], [6.208, 2.976, 5.94], [0.381, 10.617, 0.776], [7.408, 4.485, 9.211], [4.429, 0.752, 3.754], [10.875, 6.311, 1.335], [10.82, 4.528, 8.214], [4.98, 5.64, 6.096], [1.628, 2.567, 10.468], [11.745, 8.683, 2.659], [7.271, 4.136, 3.445], [0.491, 4.546, 2.931], [3.188, 0.669, 6.5], [3.843, 8.455, 7.73], [9.922, 3.977, 11.908], [0.106, 8.104, 7.438], [2.275, 8.941, 11.724], [4.782, 9.021, 1.093], [10.244, 1.451, 7.154], [0.751, 2.728, 6.153], [10.993, 0.999, 0.406], [0.664, 0.422, 8.723], [2.826, 10.297, 4.19], [9.553, 0.67, 10.224], [5.53, 11.365, 8.698], [11.062, 2.326, 3.625], [7.973, 11.953, 4.901], [9.227, 6.036, 10.33], [8.212, 11.45, 0.442], [8.034, 8.307, 11.828], [11.063, 10.928, 7.402], [9.47, 9.66, 9.287], [8.437, 1.738, 2.058], [7.629, 9.625, 3.007]], "Zr": [[9.033, 1.035, 12.148], [10.474, 8.965, 7.549], [3.558, 2.349, 2.766], [12.008, 0.548, 6.888], [8.463, 8.007, 9.89], [11.01, 6.079, 11.496], [4.606, 4.694, 0.394], [6.573, 4.815, 5.274], [5.524, 9.497, 7.959], [9.076, 6.945, 5.534], [2.437, 4.388, 10.35], [7.05, 3.171, 1.672], [0.778, 2.795, 4.166], [7.901, 9.946, 4.948], [12.043, 6.712, 3.1], [8.028, 4.285, 11.138], [5.365, 1.836, 11.517], [3.442, 7.523, 0.621], [0.528, 8.602, 0.644], [2.571, 5.408, 2.854], [9.046, 5.252, 8.216], [2.527, 0.017, 4.696]]}}, "run_times": ["melt and quench on the learned potential PET-MAD-S 1.6 (with VASP's single points, to correct its pressure), 6 runs (98 to 105 atoms): 7,634 to 9,557 s each on 4 vCPUs (AMD EPYC).", "r²SCAN+rVV10 relaxation in VASP, 6 runs (98 to 105 atoms): 688 to 1,620 s each on 16 vCPUs (AMD EPYC, Intel Xeon).", "r²SCAN response to a field in VASP, 4 runs (98 to 105 atoms): 1,868 to 4,744 s each on 16 vCPUs (AMD EPYC, Intel Xeon).", "r²SCAN+rVV10 force constants in VASP, 4 runs (98 to 105 atoms): 1,052 to 1,100 s each on 16 vCPUs (AMD EPYC, Intel Xeon).", "r²SCAN+rVV10 elastic constants in VASP, 6 runs (98 to 105 atoms): 1,124 to 1,829 s each on 16 vCPUs (AMD EPYC, Intel Xeon).", "HSE06 levels in VASP, 4 runs (98 to 105 atoms): 368 to 654 s each on 16 vCPUs (AMD EPYC, Intel Xeon).", "r²SCAN optical spectrum in VASP, 4 runs (98 to 105 atoms): 971 to 1,563 s each on 16 vCPUs (AMD EPYC, Intel Xeon)."]}